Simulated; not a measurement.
{"formula": "Ca4CuIn", "space_group": "C2/c", "property": "plasma frequency and Fermi velocity", "method": {"name": "r²SCAN", "program": "The DFT code and BoltzTraP2 26.3.1", "known_error": "In our tests on 28 metals, its plasma frequencies missed the measured ones by 13% in the median and were mostly too high, most of all in the magnets Fe and FeSn, at 1.7 and 2.6 times the measured."}, "notes": ["BoltzTraP2 interpolated the bands from 9759 irreducible k-points. The sums over the Fermi surface are at 300 K, without spin–orbit coupling. The plasma frequency is Drude's, unscreened. All electrons are taken to have one mean free path λ, which isn't calculated. Correlations that make electrons heavier are left out."], "values": {"plasma_frequency_eV": 2.43, "rms_fermi_velocity_1e5_m_per_s": 3.4, "resistivity_times_mean_free_path_1e-16_ohm_m2": 31.1, "lowest_plasma_frequency_eV": 2.37, "highest_plasma_frequency_eV": 2.56, "resistivity_times_mean_free_path_along_best_axis_1e-16_ohm_m2": 28.6, "resistivity_times_mean_free_path_along_worst_axis_1e-16_ohm_m2": 34.8}, "structure": {"cell": {"a": 9.328, "b": 13.983, "c": 5.965, "beta": 108.77}, "sites": [["Ca", "8f", 0.1167, 0.17, 0.0586], ["Ca", "8f", 0.1989, 0.4255, 0.3545], ["Cu", "4e", 0, 0.0012, 0.25], ["In", "4e", 0, 0.6331, 0.25]], "relaxed_in": "r²SCAN", "starting_structure": "a calculated one from the Alexandria database"}, "ground_state": {"method": "r²SCAN", "program": "dft", "energy_above_hull_meV_per_atom": 82, "magnetic_order": "none"}, "notes_on_the_results": {"notes": ["The plasma frequency is 2.56 eV at 17° from [10−1] and 2.37 across that direction, with a root mean square of 2.43. On their own k-mesh, these sums have 0.60 states per eV and atom at the Fermi level.", "The resistivity times λ is 28.6 × 10⁻¹⁶ Ω m² at 16° from [10−1], 30.4 along b and 34.8 at 10° from [101], with a harmonic mean of 31.1."]}, "run_times": {"this_property": ["r²SCAN single point with band energies, 18 runs (12 atoms, 147 k-points): from 10 s (bands at 64 k-points) to 85 s (bands at 1,627 k-points) on 16 vCPUs (AMD EPYC), summing to 17 min.", "BoltzTraP2, band interpolation and Boltzmann transport, 4 runs (12 atoms, 7 bands): from 2 s (64 irreducible k-points) to 8 s (1,256 irreducible k-points) on 4 vCPUs (AMD EPYC), summing to 16 s.", "BoltzTraP2, band interpolation and Boltzmann transport, 2 runs (12 atoms, 7 bands): 37 s (3,707 irreducible k-points) and 6.0 min (9,759 irreducible k-points) on 32 vCPUs (AMD EPYC).", "Together these used 8.1 vCPU-hours."]}}